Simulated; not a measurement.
{"formula": "Ca2ScSbO6", "space_group": "P2_1/m", "property": "Mössbauer parameters", "of": {"nucleus": "121Sb"}, "method": {"name": "r²SCAN", "program": "dft", "known_error": "In our tests its isomer shifts missed 16 measured ones by 0.5 mm/s on average, and its quadrupole couplings missed 83 measured ones of various elements, three of them Sb's, by 10% in the median."}, "notes": ["The parameters are for atoms at rest. Velocities are for the γ ray of 37.13 keV. The coupling is eQVzz, for the ground level's tabulated quadrupole moment Q of −543 mb (Stone, IAEA, INDC(NDS)-0833, 2021).", "The isomer shift is against InSb, from the density at the nucleus by a straight line that is fitted to the measured shifts of 16 sites. In our tests that line put InSb itself at +0.47 mm/s, and not at zero. How well it ranks similar crystals hasn't been tested.", "Spin–orbit coupling is left out, which can move the gradients at and beside Sb. In our tests it moved some heavy elements' by next to nothing, and Bi's in Bi₂Se₃ by over half.", "The remaining notes are on the crystal's structure and ground state.", "The gap in r²SCAN is typically 20 to 30% too narrow, by our tests."], "caution": "The crystal's structure or ground state is in some doubt; see the notes after the results.", "values": {"sites": {"Sb": {"isomer_shift_mm_per_s": 8.17, "quadrupole_coupling_mm_per_s": -7.16, "Vzz_1e21_V_per_m2": 16.3, "asymmetry": 0.13, "Vzz_axis": "towards a neighbouring O"}}}, "structure": {"cell": {"a": 5.497, "b": 7.847, "c": 5.662, "beta": 89.98}, "sites": [["Ca", "2e", 0.0175, 0.25, 0.5605], ["Ca", "2e", 0.4971, 0.25, 0.0439], ["Sc", "2a", 0, 0, 0], ["Sb", "2d", 0.5, 0, 0.5], ["O", "2e", 0.6037, 0.25, 0.4657], ["O", "2e", 0.906, 0.25, 0.9635], ["O", "4f", 0.2123, 0.0514, 0.3081], ["O", "4f", 0.3113, 0.0507, 0.7865]], "relaxed_in": "r²SCAN", "starting_structure": "a calculated one from the Open Quantum Materials Database"}, "ground_state": {"method": "r²SCAN", "program": "dft", "energy_above_hull_meV_per_atom": 31, "magnetic_order": "none"}, "notes_on_the_results": {"notes": ["By Löwdin's projections, Sb's valence shell holds 0.96 s and 1.80 p electrons, of which the p orbital along the axis of Vzz holds 0.59 electrons, and the two across it 0.60 each on average. These counts move charge from anions to cations, so they compare only between sites with like neighbours, and to about 0.03 electron. In our tests an imbalance of under 0.2 electron followed the gradient poorly. In a few test crystals an s electron was worth about −19 mm/s of shift, and a p electron +1.", "The remaining notes are on the crystal's structure and ground state.", "The crystal lies 31 meV per atom above another structure of this formula, one from the Materials Project in space group P2_1/c."]}, "run_times": {"this_property": ["r²SCAN single point with electric field gradients (20 atoms, 150 k-points): 14 s on 16 vCPUs (Intel Xeon).", "r²SCAN single point (20 atoms, 150 k-points): 16 s on 16 vCPUs (AMD EPYC).", "Together these used 8.0 vCPU-minutes."]}}